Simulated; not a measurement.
{"formula": "Nb3B4", "space_group": "Immm", "property": "dilute substitutional solute", "of": {"solute": "O", "on_the_site_of": "B"}, "method": {"name": "r²SCAN supercell, relaxed in a fixed cell and corrected for its strain", "program": "dft", "known_error": "In pure non-magnetic metals, plain r²SCAN missed 22 measured heats of solution by 0.13 eV on average and up to 0.5, 32 changes of volume by 0.6 Å³ and up to 3.8, with transition metals' the worst, and 18 bindings with a vacancy by 0.07 eV and up to 0.2, and all three heats at saturation were 0.3 to 0.7 eV too high; no compound was checked."}, "notes": ["One atom of O took the place of one of B in a supercell of 63 atoms that repeats every 9.4 Å, and the atoms were relaxed in the fixed cell. Each of two unlike sites was calculated.", "An element's sites are numbered in the order in which the structure lists them."], "structure": {"cell": {"a": 3.145, "b": 3.302, "c": 14.096}, "sites": [["Nb", "2a", 0, 0, 0], ["Nb", "4j", 0.5, 0, 0.185], ["B", "4i", 0, 0, 0.4358], ["B", "4j", 0.5, 0, 0.3678]], "relaxed_in": "r²SCAN", "starting_structure": "a calculated one from the Materials Project"}, "values": {"replaces": "B", "site": ["B", "4j", 0.5, 0, 0.3678], "heat_of_solution_from_its_element_eV": -1.21, "chemical_potential_of_the_replaced_atom_for_that_heat_from_its_element_eV": -0.75, "heat_of_solution_at_saturation_eV": 2.56, "change_of_volume_Å3_per_solute_atom": 2.7}, "ground_state": {"method": "r²SCAN", "program": "dft", "energy_above_hull_meV_per_atom": 0, "magnetic_order": "none"}, "notes_on_the_results": {"notes": ["Its heat of solution on B2 is −1.21 eV, counted from O₂ molecules, so dissolving it gives off heat. That is for the growth of the host that favours the solute most, with a chemical potential, counted from the element at 0 K, of −0.75 eV for B, in equilibrium with solid Nb₅B₆ from the Materials Project. The heat would be 0.42 eV on B1. At saturation the heat on B2 is 2.56 eV, with chemical potentials, counted from the elements at 0 K, of −3.77 eV for O and −0.75 eV for B, in equilibrium with solid Nb₅B₆ from the Materials Project and solid NbBO₄ from the Materials Project. The higher the heat at saturation, the less dissolves there. The other elements' sites weren't calculated, and may be cheaper.", "With the O on B2, relaxing moves the nearest atoms: 2 B by 0.11 Å outwards. The O ends 0.87 Å off the site, and as nearest neighbours has 5 Nb at 1.94 to 2.21 Å. By the cell's stress and the host's bulk modulus, each atom of O would swell the crystal by 2.7 Å³, or 26% of a mean atom's volume. This state has no moments, and no run started with one on the solute.", "On B1 the O would change the volume by +4.3 Å³, ends 0.81 Å off the site, and has 1 B at 1.39 Å.", "No site between the atoms was calculated. Each cell was relaxed again after the O had been pushed 0.3 Å off its place, so that no symmetry could hold it. That lowered the cell's energy by 1.45 eV for the lone O on B1, and the results above are for that form. A lower form may still have been missed. Zero-point motion and the entropy of vibrations are left out."]}, "run_times": {"this_property": ["Choice of a supercell: 4 s on 16 vCPUs (AMD EPYC).", "r²SCAN single point, 9 runs: from 17 s (7 atoms, 1,728 k-points) to 2.6 min (63 atoms, 192 k-points) on 16 vCPUs (AMD EPYC), summing to 8.3 min.", "r²SCAN relaxation in a fixed cell, 7 runs (63 atoms, 3×3×3 k-mesh): from 21 s (4 steps) to 54 s (7 steps) on 16 vCPUs (AMD EPYC), summing to 4.0 min.", "Together these used 3.3 vCPU-hours.", "Its runs, timed or not, include those on the perfect crystal, but not any shared ones behind its elements' energies and its competing phases."]}}